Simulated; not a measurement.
{"formula": "Ti0.25Mn0.75B2", "space_group": "P6/mmm", "property": "random alloy", "of": {"alloy": "Ti1-xMnxB2", "x": 0.75}, "method": {"name": "r²SCAN on a special quasirandom cell of 60 atoms, at 0 K and without the entropy of mixing", "program": "The DFT code, and icet 4.0 for the arrangement", "known_error": "We have no test on such alloys, and in our tests on eight alloys of two metals, the mixing energy missed the measured or fitted one by 17 meV per atom on average, and by 48 in Cu–Au."}, "notes": ["In our tests on metals, r²SCAN made strong magnets' moments 14% too large on average, and gave moments to many that have no magnetic order, which can also shift a mixing energy.", "The distances are means over each shared site's 12 nearest atoms."], "structure": {"cell": {"a": 3.008, "c": 3.099}, "sites": [[{"Ti": 0.25, "Mn": 0.75}, "1a", 0, 0, 0], ["B", "2d", "1/3", "2/3", 0.5]], "relaxed_in": "r²SCAN", "starting_structure": "one between the relaxed TiB2 and MnB2, both begun in the structure of TiB2, which is a measured one from the Crystallography Open Database"}, "values": {"mixing_energy_meV_per_atom": 42.3, "interaction_parameter_eV_per_shared_site": 0.678, "formation_energy_eV_per_atom": -0.488, "net_spin_moment_μB_per_atom": null, "mean_sizes_of_spin_moments_in_atomic_spheres_μB": {"Mn": 2.92, "Ti": 0.08}, "density_g_per_cm3": 5.11, "volume_Å3_per_atom": 8.1, "volume_above_vegards_law_percent": 0.8, "mean_nearest_neighbour_distances_Å": {"Ti–B": 2.34, "Mn–B": 2.32}}, "ground_state": {"method": "r²SCAN", "program": "dft", "energy_above_hull_meV_per_atom": 45}, "notes_on_the_results": {"notes": ["The mixing energy takes the end members on the cell's own k-points, and would be 42.5 meV per atom with them on their usual meshes. In our tests on small cells of metals, the k-points left errors of up to 4 meV per atom in the mixing energy.", "The cell's spins were started in the antiferromagnetic order that was found for MnB2. No other start was tried, so a lower state may exist, and a real alloy's spins may be disordered. The mixing energy is taken from each end member's own lowest state, which for TiB2 has no moments.", "The cell's net moment of 0.04 μB per atom doesn't count as a value, since it depends on how this one arrangement shares the atoms between the two directions of spin.", "The structure is the supercell's average, in TiB2's symmetry, and the atoms lie up to 0.05 Å from its sites. A learned potential took the relaxation's first steps, and DFT finished it.", "The formation energy is relative to antiferromagnetic δ-Mn (lower in r²SCAN than its usual form), ω-Ti (lower in r²SCAN than its usual form) and α-rhombohedral B."]}, "run_times": {"this_property": ["r²SCAN single point, 16 runs: from 3 s (3 atoms, 448 k-points, spin-polarised) to 38 s (3 atoms, 4,200 k-points) on 4 vCPUs, summing to 2.3 min.", "r²SCAN single point, 2 runs (spin-polarised): 26 s (6 atoms, 2,100 k-points) and 4.9 min (60 atoms, 210 k-points) on 16 vCPUs (AMD EPYC).", "r²SCAN relaxation, 4 runs: from 4 s (3 atoms, 12×12×12 k-mesh, 6 steps) to 20 s (3 atoms, 10,164 k-points, 7 steps) on 4 vCPUs, summing to 47 s.", "r²SCAN relaxation, 4 runs (spin-polarised): from 8 s (6 atoms, 792 k-points, 9 steps) to 4.6 min (60 atoms, 100 k-points, 5 steps) on 16 vCPUs (AMD EPYC), summing to 5.0 min.", "r²SCAN single point with band energies, 3 runs: from 4 s (3 atoms, 2,028 k-points, bands at 580 k-points) to 9 s (6 atoms, 2,048 k-points, bands at 38 k-points, spin-polarised) on 4 vCPUs, summing to 21 s.", "r²SCAN single point with band energies, 2 runs (6 atoms, 2,048 k-points, spin-polarised): 10 s (bands at 330 k-points) and 11 s (bands at 1,046 k-points) on 16 vCPUs (AMD EPYC).", "The learned potential PET-OMat, first guess at the structure, which DFT may not use (3 atoms): 8 s on 4 vCPUs (AMD EPYC).", "The learned potential PET-OMat, relaxations of the shaken end members, with the choice of their supercell (60 atoms): 18 s on 4 vCPUs (Intel Xeon).", "icet and the learned potential PET-OMat, search for a special quasirandom structure, and its relaxation to start DFT from (60 atoms): 21 s on 4 vCPUs (Intel Xeon).", "Together these used 3.1 vCPU-hours.", "Its runs, timed or not, include those on its pure end members."]}}